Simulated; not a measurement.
{"material": "amorphous Y₀.₉Ge₀.₁O₁.₅₅ on SiGe₃", "family": "amorphous insulators on silicon, germanium and other cubic channels", "design": {"channel": "SiGe3", "host": "Y", "guest": "Ge", "share": 0.1, "nitrogen": 0}, "what": "one periodic stack of amorphous Y₀.₉Ge₀.₁O₁.₅₅ and SiGe₃(001), with two interfaces", "formula": "Y42Ge69O89Si24", "method": "A stack is periodic, with two abrupt interfaces on SiGe₃(001), and has no native oxide, interlayer, hydrogen or fixed charge. The insulator has just enough extra anions to take the electrons of the faces' cut bonds. The channel is an unstrained, ordered cell of eight atoms, and not a random alloy. The insulator was melted and quenched between the faces by the learned potential PET-MAD, with every mass set to 25 u, under restraints that keep the channel whole, its back bonds free of anions, the anions apart and the film unpolarised. Then r²SCAN relaxed it for up to about eight steps at one k-point, with the channel's inner planes held, and lined up the two sides by the potentials at their atoms. The insulator's edges are medians over 6 cells of the glass alone, which PET-MAD quenched and r²SCAN relaxed. They are from PBE0 with 1/ε∞ of exact exchange, in one snapshot of PET-MAD's zero-point and 300 K vibrations. The channel's edges are HSE06's at r²SCAN's lattice, with the valence edge raised as spin–orbit coupling raises r²SCAN's. The code is our DFT code, but for the channel's lattice and spin–orbit shift and the glass's ε∞, which are VASP's.", "check_against_measurements": {"summary": "This method failed its check, against internal photoemission from one group on 12 channels and photoemission from seven groups on silicon. Between channels, a change in the insulator's conduction edge over the channel's valence edge was 0.68 eV off (root mean square), where 0.5 was allowed and predicting no change gives 0.70. A change of insulator was 0.69 eV off for electrons, against 0.64, and 0.87 for holes, against 0.92. Without silica, both were about twice as far off as predicting no change. Against internal photoemission, the conduction edges of insulators other than silica lay 0.5 eV too low on silicon, on average, and 0.5 eV too high on germanium. Barriers for holes were 0.7 eV too high on average, and Al₂O₃'s and HfO₂'s on silicon 0.9 to 2.3 eV too high. Nine of the alloy channels weren't compared, SiGe among them. The channel's gap, which the barrier for electrons subtracts, is unchecked, as are the density, the permittivity and the bonds.", "properties": {}}, "caveats": ["The potential feels no long-range field, and it sets where the ions near the interface end up, and so the interface's dipole. Melting eight pairs again in r²SCAN moved their mean barriers by up to 0.7 eV, and the standard errors leave that out.", "A stack has a gap if r²SCAN gives it over 0.3 eV at its one k-point. The others are averaged in, and the mean is unsound if they are the majority.", "By our own rule, a cell is partly crystallised if its cations' strongest Bragg peak is over half a perfect crystal's. Glassy ones have 0.15 to 0.4 of it, and some lie between.", "The hybrid's gaps of these glasses can miss those of real films by about 2 eV either way. Silica's is 9.9 eV against a measured 8.9 (Afanas'ev and Stesmans, 2000)."], "this_stack": {"electron_barrier_ev": 1.551, "hole_barrier_ev": 3.297, "r2scan_gap_at_one_k_point_ev": 1.018}, "mean_of_all_stacks": {"electron_barrier_ev": 1.948, "hole_barrier_ev": 2.901, "percent_with_a_gap": 100.0}, "partly_crystallised": false, "strongest_bragg_peak_of_the_cations": 0.358, "mean_atom_of_the_channel_faces": {"bonds_to_insulator_anions": 2.125, "bonds_to_insulator_cations": 0.0, "bonds_along_the_face": 0.0, "share_with_under_four_bonds": 0.0}, "largest_force_left_ev_angstrom": 0.076, "quench_ps": 13.8, "structure_from_learned_potential": {"lattice_angstrom": [[11.229, 0.0, 0.0], [0.0, 11.229, 0.0], [0.0, 0.0, 32.018]], "sites_fractional": [["Ge", 0.0085, 0.008, 0.4415], ["Ge", 0.2199, 0.226, 0.4498], ["Ge", 0.9985, 0.4895, 0.4338], ["Ge", 0.2572, 0.7959, 0.4388], ["Ge", 0.4966, 0.99, 0.4313], ["Ge", 0.7687, 0.2828, 0.4394], ["Ge", 0.5127, 0.5074, 0.4323], ["Ge", 0.7221, 0.721, 0.4519], ["Ge", 0.3646, 0.1317, 0.3976], ["Ge", 0.3659, 0.6325, 0.395], ["Ge", 0.8695, 0.1229, 0.3978], ["Ge", 0.8713, 0.6337, 0.3966], ["Si", 0.1298, 0.3627, 0.3952], ["Si", 0.1223, 0.8903, 0.3921], ["Si", 0.6317, 0.3778, 0.3903], ["Si", 0.6353, 0.8643, 0.3947], ["Si", 0.2517, 0.0055, 0.3508], ["Si", 0.2472, 0.4959, 0.3528], ["Si", 0.7481, 0.9969, 0.3525], ["Si", 0.7546, 0.505, 0.3505], ["Ge", 0.9987, 0.2467, 0.352], ["Ge", 0.0013, 0.7527, 0.3519], ["Ge", 0.4987, 0.2502, 0.3521], ["Ge", 0.5011, 0.7525, 0.3512], ["Ge", 0.1264, 0.1236, 0.3069], ["Ge", 0.3736, 0.3764, 0.3069], ["Ge", 0.1264, 0.6236, 0.3069], ["Ge", 0.3736, 0.8764, 0.3069], ["Ge", 0.6264, 0.1236, 0.3069], ["Ge", 0.8736, 0.3764, 0.3069], ["Ge", 0.6264, 0.6236, 0.3069], ["Ge", 0.8736, 0.8764, 0.3069], ["Ge", 0.0014, 0.9986, 0.2621], ["Ge", 0.2486, 0.2514, 0.2621], ["Ge", 0.0014, 0.4986, 0.2621], ["Ge", 0.2486, 0.7514, 0.2621], ["Ge", 0.5014, 0.9986, 0.2621], ["Ge", 0.7486, 0.2514, 0.2621], ["Ge", 0.5014, 0.4986, 0.2621], ["Ge", 0.7486, 0.7514, 0.2621], ["Ge", 0.3736, 0.1236, 0.2182], ["Ge", 0.3736, 0.6236, 0.2182], ["Ge", 0.8736, 0.1236, 0.2182], ["Ge", 0.8736, 0.6236, 0.2182], ["Si", 0.1264, 0.3764, 0.2182], ["Si", 0.1264, 0.8764, 0.2182], ["Si", 0.6264, 0.3764, 0.2182], ["Si", 0.6264, 0.8764, 0.2182], ["Si", 0.2486, 0.9986, 0.1754], ["Si", 0.2486, 0.4986, 0.1754], ["Si", 0.7486, 0.9986, 0.1754], ["Si", 0.7486, 0.4986, 0.1754], ["Ge", 0.0014, 0.2514, 0.1753], ["Ge", 0.0014, 0.7514, 0.1753], ["Ge", 0.5014, 0.2514, 0.1753], ["Ge", 0.5014, 0.7514, 0.1753], ["Ge", 0.1264, 0.1236, 0.1315], ["Ge", 0.3736, 0.3764, 0.1315], ["Ge", 0.1264, 0.6236, 0.1315], ["Ge", 0.3736, 0.8764, 0.1315], ["Ge", 0.6264, 0.1236, 0.1315], ["Ge", 0.8736, 0.3764, 0.1315], ["Ge", 0.6264, 0.6236, 0.1315], ["Ge", 0.8736, 0.8764, 0.1315], ["Ge", 0.0003, 0.9999, 0.0846], ["Ge", 0.2549, 0.2446, 0.0856], ["Ge", 0.0054, 0.5006, 0.0849], ["Ge", 0.2433, 0.7513, 0.0858], ["Ge", 0.5107, 0.9964, 0.0818], ["Ge", 0.7558, 0.2445, 0.0878], ["Ge", 0.497, 0.505, 0.0868], ["Ge", 0.7453, 0.7531, 0.0831], ["Ge", 0.3799, 0.119, 0.0382], ["Ge", 0.3604, 0.6207, 0.0415], ["Ge", 0.8568, 0.1045, 0.0398], ["Ge", 0.8732, 0.6259, 0.0406], ["Si", 0.1389, 0.3756, 0.0427], ["Si", 0.1242, 0.872, 0.0394], ["Si", 0.6298, 0.3781, 0.0494], ["Si", 0.6328, 0.8735, 0.0308], ["Si", 0.2633, 0.9786, 0.9974], ["Si", 0.2797, 0.4665, 0.9963], ["Si", 0.7546, 0.9237, 0.9685], ["Si", 0.7649, 0.4741, 0.0047], ["Ge", 0.9885, 0.2603, 0.0072], ["Ge", 0.9843, 0.7565, 0.9918], ["Ge", 0.5056, 0.2731, 0.0007], ["Ge", 0.4637, 0.7607, 0.9955], ["O", 0.4258, 0.4478, 0.4731], ["O", 0.5161, 0.0249, 0.8928], ["Y", 0.6893, 0.6001, 0.8058], ["Y", 0.6755, 0.856, 0.6303], ["O", 0.6726, 0.1312, 0.7279], ["O", 0.0912, 0.518, 0.478], ["O", 0.0905, 0.6289, 0.5815], ["O", 0.8593, 0.7918, 0.6507], ["Y", 0.0638, 0.422, 0.5392], ["O", 0.8981, 0.6479, 0.8421], ["O", 0.8863, 0.9221, 0.8615], ["Y", 0.51, 0.203, 0.8639], ["O", 0.3111, 0.0191, 0.8332], ["O", 0.4455, 0.2772, 0.8033], ["O", 0.6299, 0.5885, 0.4589], ["O", 0.8159, 0.0264, 0.5503], ["O", 0.3981, 0.6842, 0.71], ["O", 0.8785, 0.483, 0.564], ["O", 0.0002, 0.6784, 0.9442], ["O", 0.5928, 0.4706, 0.5442], ["Y", 0.5417, 0.4585, 0.917], ["O", 0.6547, 0.3307, 0.8782], ["Y", 0.1922, 0.7953, 0.5642], ["O", 0.8923, 0.5007, 0.6551], ["Y", 0.5091, 0.0268, 0.7024], ["O", 0.7478, 0.3994, 0.784], ["O", 0.1156, 0.1712, 0.8744], ["Y", 0.3672, 0.4691, 0.8202], ["O", 0.029, 0.5876, 0.7405], ["O", 0.3226, 0.9385, 0.5571], ["O", 0.3567, 0.7998, 0.874], ["O", 0.8968, 0.8867, 0.9743], ["Y", 0.4743, 0.8654, 0.5197], ["Y", 0.5731, 0.5979, 0.7097], ["O", 0.1445, 0.1754, 0.782], ["O", 0.7156, 0.503, 0.9574], ["O", 0.0918, 0.3769, 0.6108], ["O", 0.6661, 0.1043, 0.8236], ["O", 0.1829, 0.511, 0.863], ["O", 0.956, 0.2657, 0.544], ["O", 0.4197, 0.1955, 0.7188], ["O", 0.8053, 0.2803, 0.6714], ["O", 0.2254, 0.9421, 0.7607], ["O", 0.0019, 0.8929, 0.7142], ["Y", 0.9983, 0.0829, 0.545], ["Y", 0.9757, 0.9669, 0.6441], ["O", 0.5783, 0.9451, 0.5728], ["O", 0.5034, 0.192, 0.5592], ["Y", 0.3361, 0.1301, 0.7752], ["O", 0.2052, 0.0485, 0.9583], ["O", 0.6965, 0.8468, 0.9291], ["Ge", 0.3806, 0.7647, 0.662], ["O", 0.7537, 0.6092, 0.7359], ["Y", 0.5498, 0.7527, 0.8884], ["Y", 0.0202, 0.0606, 0.9203], ["Y", 0.0791, 0.5865, 0.8087], ["O", 0.5269, 0.5242, 0.7789], ["Y", 0.9039, 0.3289, 0.6118], ["Y", 0.8327, 0.3077, 0.838], ["O", 0.575, 0.1514, 0.65], ["Y", 0.6531, 0.1126, 0.5294], ["O", 0.4672, 0.9734, 0.7656], ["Y", 0.7547, 0.4827, 0.5116], ["O", 0.5471, 0.7034, 0.6473], ["O", 0.5723, 0.4125, 0.6991], ["O", 0.5688, 0.7887, 0.8182], ["O", 0.3215, 0.7011, 0.616], ["Y", 0.8473, 0.7759, 0.7193], ["Y", 0.8219, 0.8373, 0.5299], ["Y", 0.2367, 0.5139, 0.6137], ["Y", 0.5252, 0.61, 0.5837], ["O", 0.7637, 0.06, 0.9504], ["O", 0.8766, 0.3988, 0.4566], ["Ge", 0.7206, 0.1527, 0.6746], ["O", 0.9927, 0.3841, 0.8008], ["O", 0.2178, 0.4239, 0.773], ["Y", 0.1175, 0.0085, 0.8264], ["Y", 0.3665, 0.8262, 0.8024], ["O", 0.8554, 0.1604, 0.8845], ["Y", 0.7215, 0.0158, 0.8831], ["O", 0.8298, 0.6667, 0.4908], ["O", 0.8083, 0.8142, 0.7881], ["O", 0.2589, 0.2763, 0.4987], ["O", 0.7852, 0.0256, 0.6524], ["O", 0.6668, 0.8709, 0.7133], ["O", 0.43, 0.9139, 0.6541], ["Y", 0.8505, 0.5881, 0.9086], ["Y", 0.2264, 0.5804, 0.7241], ["O", 0.2715, 0.44, 0.6774], ["Y", 0.9068, 0.6352, 0.6086], ["O", 0.0615, 0.8024, 0.8113], ["O", 0.7042, 0.2743, 0.4898], ["Y", 0.8866, 0.4518, 0.7199], ["O", 0.3549, 0.8782, 0.9746], ["O", 0.0327, 0.8996, 0.5806], ["O", 0.6714, 0.6015, 0.8773], ["O", 0.0032, 0.146, 0.6182], ["O", 0.8903, 0.4101, 0.8926], ["O", 0.4018, 0.3925, 0.9831], ["Y", 0.2715, 0.6413, 0.9047], ["Ge", 0.9151, 0.8027, 0.8287], ["Y", 0.3204, 0.9746, 0.9013], ["O", 0.5838, 0.2724, 0.9524], ["O", 0.2073, 0.7604, 0.49], ["O", 0.5403, 0.0384, 0.4813], ["O", 0.4305, 0.5714, 0.8751], ["O", 0.3149, 0.2005, 0.6281], ["O", 0.7357, 0.7252, 0.5807], ["Ge", 0.1566, 0.9142, 0.7126], ["O", 0.3895, 0.879, 0.4527], ["Y", 0.1725, 0.3385, 0.9009], ["O", 0.4671, 0.6755, 0.9477], ["Y", 0.1464, 0.2306, 0.6573], ["Y", 0.655, 0.9458, 0.781], ["Y", 0.5884, 0.3135, 0.757], ["Y", 0.4377, 0.3225, 0.6603], ["Y", 0.4273, 0.3553, 0.5389], ["O", 0.1324, 0.9332, 0.8877], ["O", 0.6629, 0.8263, 0.4905], ["O", 0.2584, 0.4696, 0.5466], ["O", 0.2707, 0.6487, 0.7906], ["Y", 0.7874, 0.2753, 0.9347], ["O", 0.0206, 0.2402, 0.9528], ["O", 0.4141, 0.6844, 0.5333], ["O", 0.0449, 0.3171, 0.7165], ["Y", 0.419, 0.0566, 0.5986], ["O", 0.4285, 0.4504, 0.606], ["O", 0.153, 0.0355, 0.6776], ["O", 0.8641, 0.3684, 0.9937], ["Ge", 0.1004, 0.3186, 0.7678], ["O", 0.1066, 0.1164, 0.4659], ["O", 0.9567, 0.9428, 0.4876], ["O", 0.3687, 0.3319, 0.8852], ["O", 0.2215, 0.498, 0.9513], ["Y", 0.2863, 0.576, 0.4935], ["O", 0.2167, 0.7892, 0.6852]]}, "structure_after_r2scan": {"lattice_angstrom": [[11.229, 0.0, 0.0], [0.0, 11.229, 0.0], [0.0, 0.0, 32.018]], "sites_fractional": [["Ge", 0.0083, 0.0071, 0.44], ["Ge", 0.2114, 0.229, 0.447], ["Ge", 0.999, 0.4914, 0.4332], ["Ge", 0.2598, 0.7948, 0.4387], ["Ge", 0.4946, 0.9911, 0.4313], ["Ge", 0.7689, 0.2861, 0.4391], ["Ge", 0.5138, 0.5081, 0.4329], ["Ge", 0.7227, 0.7211, 0.4493], ["Ge", 0.3644, 0.1329, 0.3985], ["Ge", 0.3661, 0.6312, 0.3955], ["Ge", 0.867, 0.1229, 0.3983], ["Ge", 0.8713, 0.6342, 0.3968], ["Si", 0.1243, 0.3643, 0.3938], ["Si", 0.1236, 0.8884, 0.3922], ["Si", 0.6314, 0.3797, 0.3905], ["Si", 0.6321, 0.8662, 0.3949], ["Si", 0.252, 0.0059, 0.3507], ["Si", 0.2473, 0.4954, 0.3523], ["Si", 0.7471, 0.9966, 0.3521], ["Si", 0.7553, 0.5052, 0.3502], ["Ge", 0.9961, 0.2451, 0.3512], ["Ge", 0.0015, 0.7521, 0.3515], ["Ge", 0.4993, 0.2508, 0.3519], ["Ge", 0.5001, 0.7524, 0.3509], ["Ge", 0.1264, 0.1236, 0.3069], ["Ge", 0.3736, 0.3764, 0.3069], ["Ge", 0.1264, 0.6236, 0.3069], ["Ge", 0.3736, 0.8764, 0.3069], ["Ge", 0.6264, 0.1236, 0.3069], ["Ge", 0.8736, 0.3764, 0.3069], ["Ge", 0.6264, 0.6236, 0.3069], ["Ge", 0.8736, 0.8764, 0.3069], ["Ge", 0.0014, 0.9986, 0.2621], ["Ge", 0.2486, 0.2514, 0.2621], ["Ge", 0.0014, 0.4986, 0.2621], ["Ge", 0.2486, 0.7514, 0.2621], ["Ge", 0.5014, 0.9986, 0.2621], ["Ge", 0.7486, 0.2514, 0.2621], ["Ge", 0.5014, 0.4986, 0.2621], ["Ge", 0.7486, 0.7514, 0.2621], ["Ge", 0.3736, 0.1236, 0.2182], ["Ge", 0.3736, 0.6236, 0.2182], ["Ge", 0.8736, 0.1236, 0.2182], ["Ge", 0.8736, 0.6236, 0.2182], ["Si", 0.1264, 0.3764, 0.2182], ["Si", 0.1264, 0.8764, 0.2182], ["Si", 0.6264, 0.3764, 0.2182], ["Si", 0.6264, 0.8764, 0.2182], ["Si", 0.2486, 0.9986, 0.1754], ["Si", 0.2486, 0.4986, 0.1754], ["Si", 0.7486, 0.9986, 0.1754], ["Si", 0.7486, 0.4986, 0.1754], ["Ge", 0.0014, 0.2514, 0.1753], ["Ge", 0.0014, 0.7514, 0.1753], ["Ge", 0.5014, 0.2514, 0.1753], ["Ge", 0.5014, 0.7514, 0.1753], ["Ge", 0.1264, 0.1236, 0.1315], ["Ge", 0.3736, 0.3764, 0.1315], ["Ge", 0.1264, 0.6236, 0.1315], ["Ge", 0.3736, 0.8764, 0.1315], ["Ge", 0.6264, 0.1236, 0.1315], ["Ge", 0.8736, 0.3764, 0.1315], ["Ge", 0.6264, 0.6236, 0.1315], ["Ge", 0.8736, 0.8764, 0.1315], ["Ge", 0.9986, 0.0003, 0.0849], ["Ge", 0.2535, 0.245, 0.0866], ["Ge", 0.0047, 0.4998, 0.0856], ["Ge", 0.2425, 0.7514, 0.0862], ["Ge", 0.5092, 0.995, 0.0829], ["Ge", 0.7565, 0.2447, 0.0884], ["Ge", 0.4958, 0.506, 0.088], ["Ge", 0.7449, 0.7516, 0.0839], ["Ge", 0.3754, 0.1163, 0.0399], ["Ge", 0.3585, 0.6185, 0.0422], ["Ge", 0.8516, 0.1011, 0.0399], ["Ge", 0.8703, 0.6213, 0.0413], ["Si", 0.1347, 0.3727, 0.0433], ["Si", 0.1209, 0.8709, 0.0399], ["Si", 0.6286, 0.3786, 0.0517], ["Si", 0.63, 0.8712, 0.0325], ["Si", 0.2609, 0.9768, 0.9984], ["Si", 0.2777, 0.463, 0.9983], ["Si", 0.7491, 0.9171, 0.9706], ["Si", 0.7614, 0.4689, 0.0052], ["Ge", 0.9851, 0.256, 0.0085], ["Ge", 0.9801, 0.7524, 0.9931], ["Ge", 0.5032, 0.2698, 0.0061], ["Ge", 0.461, 0.7579, 0.9967], ["O", 0.4334, 0.4469, 0.4752], ["O", 0.5125, 0.0156, 0.8939], ["Y", 0.6968, 0.587, 0.8054], ["Y", 0.6812, 0.856, 0.628], ["O", 0.6829, 0.1458, 0.7262], ["O", 0.0926, 0.5195, 0.4773], ["O", 0.1033, 0.6397, 0.5873], ["O", 0.8609, 0.7908, 0.6501], ["Y", 0.083, 0.3953, 0.5329], ["O", 0.9095, 0.6351, 0.8439], ["O", 0.872, 0.9064, 0.8608], ["Y", 0.5063, 0.1874, 0.8615], ["O", 0.3132, 0.0158, 0.8337], ["O", 0.4418, 0.275, 0.8033], ["O", 0.6319, 0.5886, 0.4588], ["O", 0.8153, 0.0213, 0.5504], ["O", 0.4043, 0.6862, 0.7109], ["O", 0.8959, 0.4839, 0.5609], ["O", 0.9952, 0.6729, 0.9459], ["O", 0.6058, 0.4728, 0.5469], ["Y", 0.5315, 0.4333, 0.9196], ["O", 0.6489, 0.3108, 0.8824], ["Y", 0.1989, 0.7972, 0.5643], ["O", 0.9104, 0.5021, 0.6518], ["Y", 0.528, 0.0249, 0.7039], ["O", 0.7389, 0.3952, 0.791], ["O", 0.1116, 0.1687, 0.8737], ["Y", 0.3694, 0.4675, 0.8187], ["O", 0.0348, 0.5833, 0.7397], ["O", 0.3287, 0.9399, 0.5582], ["O", 0.3539, 0.7904, 0.8744], ["O", 0.8915, 0.8815, 0.9761], ["Y", 0.4772, 0.8658, 0.5192], ["Y", 0.577, 0.5932, 0.7093], ["O", 0.1462, 0.1711, 0.7809], ["O", 0.7095, 0.4966, 0.9581], ["O", 0.1037, 0.3688, 0.6063], ["O", 0.6635, 0.093, 0.8252], ["O", 0.1879, 0.4996, 0.863], ["O", 0.9552, 0.2562, 0.5423], ["O", 0.4288, 0.1931, 0.7192], ["O", 0.812, 0.2863, 0.6665], ["O", 0.2268, 0.9383, 0.7607], ["O", 0.0045, 0.8874, 0.714], ["Y", 0.9972, 0.0735, 0.5442], ["Y", 0.9767, 0.9652, 0.644], ["O", 0.5819, 0.9436, 0.5724], ["O", 0.5081, 0.193, 0.559], ["Y", 0.3378, 0.1243, 0.7732], ["O", 0.2053, 0.0431, 0.958], ["O", 0.6908, 0.8389, 0.9315], ["Ge", 0.3878, 0.7665, 0.6629], ["O", 0.7603, 0.5978, 0.733], ["Y", 0.5498, 0.7379, 0.8892], ["Y", 0.0198, 0.0586, 0.9202], ["Y", 0.0823, 0.5762, 0.8082], ["O", 0.5274, 0.5215, 0.7774], ["Y", 0.9131, 0.3304, 0.6072], ["Y", 0.8351, 0.2977, 0.8401], ["O", 0.5797, 0.1534, 0.6489], ["Y", 0.6566, 0.1138, 0.5282], ["O", 0.4711, 0.9709, 0.7659], ["Y", 0.7642, 0.4879, 0.5112], ["O", 0.5581, 0.704, 0.6483], ["O", 0.5777, 0.4086, 0.6986], ["O", 0.5627, 0.7856, 0.8201], ["O", 0.3352, 0.7004, 0.6165], ["Y", 0.8492, 0.7717, 0.7191], ["Y", 0.8206, 0.8346, 0.5274], ["Y", 0.24, 0.5139, 0.613], ["Y", 0.5308, 0.6143, 0.5847], ["O", 0.756, 0.053, 0.9522], ["O", 0.8799, 0.398, 0.4569], ["Ge", 0.7262, 0.1602, 0.6725], ["O", 0.9903, 0.3761, 0.7993], ["O", 0.2166, 0.4214, 0.7729], ["Y", 0.1197, 0.0056, 0.8258], ["Y", 0.3671, 0.8224, 0.8031], ["O", 0.8542, 0.1488, 0.8867], ["Y", 0.7175, 0.0059, 0.8853], ["O", 0.8318, 0.6683, 0.4891], ["O", 0.8059, 0.7881, 0.7891], ["O", 0.2346, 0.29, 0.4964], ["O", 0.7867, 0.0262, 0.6533], ["O", 0.6739, 0.8729, 0.7177], ["O", 0.4415, 0.9148, 0.6557], ["Y", 0.848, 0.579, 0.9096], ["Y", 0.2313, 0.5805, 0.7237], ["O", 0.278, 0.4419, 0.6773], ["Y", 0.9171, 0.638, 0.606], ["O", 0.0607, 0.8001, 0.8111], ["O", 0.705, 0.2762, 0.4896], ["Y", 0.8956, 0.4507, 0.7146], ["O", 0.3543, 0.877, 0.977], ["O", 0.0362, 0.8978, 0.5804], ["O", 0.6774, 0.5968, 0.8753], ["O", 0.0064, 0.1427, 0.617], ["O", 0.8845, 0.3998, 0.8942], ["O", 0.3998, 0.3873, 0.9863], ["Y", 0.2745, 0.6313, 0.9052], ["Ge", 0.9156, 0.7894, 0.8292], ["Y", 0.3194, 0.9649, 0.902], ["O", 0.584, 0.2642, 0.9589], ["O", 0.2123, 0.7595, 0.4903], ["O", 0.5401, 0.0391, 0.4813], ["O", 0.4334, 0.5588, 0.8766], ["O", 0.3199, 0.1979, 0.6286], ["O", 0.7387, 0.7242, 0.5793], ["Ge", 0.1589, 0.9117, 0.7122], ["O", 0.3909, 0.8783, 0.453], ["Y", 0.1773, 0.3301, 0.9019], ["O", 0.459, 0.6749, 0.9485], ["Y", 0.1489, 0.2263, 0.6553], ["Y", 0.6556, 0.9289, 0.7852], ["Y", 0.5877, 0.3119, 0.7571], ["Y", 0.4416, 0.3211, 0.6602], ["Y", 0.4428, 0.3629, 0.541], ["O", 0.1294, 0.9314, 0.8869], ["O", 0.663, 0.826, 0.4887], ["O", 0.2666, 0.4704, 0.5465], ["O", 0.2736, 0.6431, 0.7911], ["Y", 0.7811, 0.2637, 0.9367], ["O", 0.0206, 0.2345, 0.9543], ["O", 0.4192, 0.6838, 0.5333], ["O", 0.05, 0.3128, 0.7148], ["Y", 0.4271, 0.0567, 0.5995], ["O", 0.4358, 0.4508, 0.6062], ["O", 0.1531, 0.034, 0.6778], ["O", 0.8606, 0.3637, 0.9943], ["Ge", 0.1009, 0.3141, 0.7667], ["O", 0.1058, 0.1149, 0.4644], ["O", 0.957, 0.9419, 0.4865], ["O", 0.3732, 0.3165, 0.8902], ["O", 0.2237, 0.4912, 0.9522], ["Y", 0.2903, 0.5752, 0.4932], ["O", 0.2233, 0.7896, 0.6846]]}, "definitions": "The barrier for holes is the channel's valence edge less the insulator's, and that for electrons is the insulator's conduction edge less the channel's. By our own rule, the glass's valence edge passes over one filled level for every 20 anions, which in oxides usually puts it 0.2 to 0.7 eV under the highest, and with nitrogen can put it further. Its conduction edge passes over up to as many empty levels that are spread over fewer than ten atoms.", "run_times": ["r²SCAN and HSE06 on the channel's crystal in our DFT code (8 atoms): 227 s on 16 vCPUs (AMD EPYC).", "melt, quench and vibrations of the glass with PET-MAD, 6 runs (102 atoms): 1,871 to 2,414 s each on 4 vCPUs (AMD EPYC).", "r²SCAN relaxation of the glass in our DFT code, 6 runs (102 atoms): 98 to 624 s each on 16 vCPUs (AMD EPYC, Intel Xeon).", "levels of the glass in our DFT code, once with HSE06 and twice with dielectric-dependent PBE0, 6 runs (102 atoms): 243 to 531 s each on 16 vCPUs (AMD EPYC, Intel Xeon).", "melt and quench of the insulator on the channel with PET-MAD, 10 runs (224 atoms): 868 to 2,345 s each on 16 vCPUs (AMD EPYC).", "r²SCAN relaxation of the stack in our DFT code, 10 runs (224 atoms): 247 to 515 s each on 16 vCPUs (AMD EPYC, Intel Xeon)."]}